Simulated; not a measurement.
{"formula": "MnV2O6", "space_group": "C2/m", "property": "quasiparticle band gap", "method": {"name": "G₀W₀ from r²SCAN, without phonons or spin–orbit coupling, but for the values that name the coupling", "program": "VASP 6.6.1", "known_error": "In our tests on 16 magnetic insulators of 3d metals, G₀W₀ from r²SCAN missed the measured gap, mostly an optical one, by 0.35 eV on average and by 1.1 at worst, and was usually too narrow."}, "notes": ["The d orbitals of Mn are filled as in the ground state, but neither r²SCAN nor G₀W₀ has a U.", "The least direct gap is taken within one spin.", "VASP gives the quasiparticle levels, in the ground state's magnetic order, and our own scripts extrapolate them in k-points and basis and interpolate them between k-points.", "Coordinates of k are in the reciprocal axes of the conventional cell.", "The remaining notes are on the crystal's structure and ground state.", "r²SCAN+U can choose the wrong magnetic order, or give one to a crystal that really has none."], "caution": "Some of these results are doubtful; see the notes after them.", "structure": {"cell": {"a": 9.326, "b": 3.505, "c": 6.743, "beta": 112.81}, "sites": [["Mn", "2a", 0, 0, 0], ["V", "4i", 0.1894, 0, 0.6487], ["O", "4i", 0.0332, 0, 0.7129], ["O", "4i", 0.3061, 0, 0.4348], ["O", "4i", 0.344, 0, 0.8838]], "relaxed_in": "r²SCAN+U (U = 1.7 eV on Mn and 1 eV on V)", "starting_structure": "a measured one from the Crystallography Open Database"}, "values": {"band_gap_eV": 1.91, "gap_type": "indirect", "valence_top_at": "zone-boundary point k = (1, 0, −0.5)", "conduction_bottom_at": "zone-boundary point k = (0, 0, 0.5)", "least_direct_gap_eV": 2.05, "least_direct_gap_at": "near k = (0.54, 0.38, −0.52)", "numerical_error_eV": 0.07, "band_gap_with_spin_orbit_eV": 1.91, "band_gap_in_r²SCAN_eV": 0.94, "distance_between_the_two_spins'_valence_tops_eV": 2.21, "distance_between_the_two_spins'_conduction_bottoms_eV": 0.12, "quasiparticle_weight_at_valence_top": 0.68, "quasiparticle_weight_at_conduction_bottom": 0.69}, "measured": ["Measured: band gap 1.31 eV (powder, diffuse reflectance).", "Measured: smallest direct gap 1.44 eV (powder, diffuse reflectance)."], "ground_state": {"method": "r²SCAN+U", "program": "our DFT code", "energy_above_hull_meV_per_atom": 0, "band_gap_eV": 1.29, "magnetic_order": "ferromagnetic", "kind_of_order_is_decided_in_this_method": false}, "notes_on_the_results": {"notes": ["Both edges belong to the majority spin.", "The valence top of the majority spin lies 2.21 eV above the other spin's, and the conduction bottom of the majority spin lies 0.12 eV below the other spin's. The two bottoms lie 0.19 eV apart in r²SCAN+U and 0.09 eV apart in r²SCAN.", "By their charge within the atoms' spheres, the states at the top are 56% Mn d and 30% O p, and those at the bottom 72% V d and 13% O p. Those at the other spin's bottom are 68% V d. In these runs r²SCAN's own gap is 0.94 eV. The electrons' permittivity ε∞, in the RPA on r²SCAN's orbitals, is 6.4 on the finest mesh. The quasiparticles' weights Z are 0.68 at the top and 0.69 at the bottom.", "Convergence: meshes of 9 and 24 k-points, with the screening and the empty bands cut off at 100 eV, put the two edge states 2.19 eV apart. Extrapolating the mesh changes that by −0.01 eV, and extrapolating the basis by −0.28 eV. These steps are numerical, and only their sum is G₀W₀'s gap. The basis's effect was found on a coarse mesh, with cutoffs of up to 400 eV, and carried to these states by a fit on their orbitals. The gap's numerical error is about ±0.07 eV, mostly from the basis. The error of the conduction bottoms' distance is about ±0.07 eV.", "With spin–orbit coupling and the spins along c, the gap is 1.91 eV and the two spins' conduction bottoms lie 0.12 eV apart. The shifts are those of like states in PBEsol+U, at the edges' k-points and others near them in energy. They are found in a fixed potential, so any reordering of the d orbitals is left out. Self-consistent r²SCAN+U was tried first, but didn't finish, or didn't reach this state or find its like levels.", "The remaining notes are on the crystal's structure and ground state.", "The magnetic order is undecided, since the lowest states are too close to rank with confidence.", "The gap depends on the order: in r²SCAN+U and on the same k-points, another state, with opposed spins and no net moment, has a gap that is 0.28 eV wider."]}, "run_times": {"this_property": ["Our DFT code, r²SCAN+U single point with band energies (9 atoms, 450 k-points, bands at 8 k-points, spin-polarised): 9 s on 16 vCPUs (AMD EPYC)."]}}